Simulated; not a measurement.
{"formula": "Y5Fe2Zn", "space_group": "I4/mcm", "property": "relaxed structure and formation energy", "method": {"name": "r²SCAN", "program": "dft", "known_error": "On magnetic metals in our tests, it missed measured formation enthalpies by 0.08 eV per atom and volumes by 2% on average. Its competing phases and elements may have used any of our builds. Put on one zero, their energies agreed within 0.13 meV per atom in nine of ten, but about one magnetic run in fifty ended in another state."}, "notes": ["A learned potential took the relaxation's first steps, and DFT finished it. No distortion of lower symmetry was looked for, except any that an order of spins or orbitals brings, so the crystal may be unstable against one.", "The hull is built from a list of measured and predicted phases of these elements, in the same method. Most of those were relaxed by a learned potential and then loosely by DFT, which in a few left the potential's cell as it was.", "In our tests the cohesive energies of 22 transition metals missed by 0.4 eV per atom on average, and a compound carries its elements' errors in proportion.", "The states at the Fermi level are averaged over about 0.1 eV.", "A label such as Y1 counts that element's sites, in the structure's order.", "The formation energy is relative to hcp Y (ferromagnetic in r²SCAN, unlike the real metal; the moments lower that metal by about 40 meV per Y atom), ferromagnetic bcc Fe and hcp Zn.", "Our list of phases has no other structure of this formula, so none was compared.", "r²SCAN puts the magnetic metals Cr, Fe and Co too low in energy beside many of their compounds, so one that has been made can seem unstable, most of all where that element is among its competing phases. In our tests, the formation energies of CoSb, Co₂P, Zr₂Co, HfCo₂, FeGe, FeSi and Cr₃Si lay about 0.1 to 0.2 eV per atom above measured ones, but those of Pt's alloys with Cr or Fe (CrPt₃, FePt, FePt₃ and Fe₃Pt) lay about as far below.", "r²SCAN can give a metal moments that are too large, or that the real one lacks, and can choose the wrong order."], "caution": "Some of these results are doubtful; see the notes after them.", "structure": {"cell": {"a": 7.406, "c": 14.617}, "sites": [["Y", "4c", 0, 0, 0], ["Y", "16l", 0.176, 0.676, 0.1421], ["Fe", "8h", 0.3911, 0.8911, 0], ["Zn", "4a", 0, 0, 0.25]], "relaxed_in": "r²SCAN", "before_relaxation": {"source": "a calculated one from the Alexandria database", "space_group": "I4/mcm", "cell": {"a": 7.444, "c": 13.971}, "sites": [["Y", "4c", 0, 0, 0], ["Y", "16l", 0.1734, 0.6734, 0.1399], ["Fe", "8h", 0.3937, 0.8937, 0], ["Zn", "4a", 0, 0, 0.25]]}}, "values": {"formation_energy_eV_per_atom": -0.017, "energy_above_hull_meV_per_atom": 91, "cohesive_energy_eV_per_atom": 3.94, "band_gap_eV": 0.0, "states_at_fermi_level_per_eV_per_atom": 0.76, "unenhanced_sommerfeld_coefficient_mJ_per_K2_per_mol_of_atoms": 1.78, "density_g_per_cm3": 5.15, "volume_Å3_per_atom": 25.05, "magnetic_order": "antiferromagnetic", "kind_of_order_is_decided_in_this_method": true, "net_moment_μB_per_formula_unit": 0.0, "dimensions_of_bonding": 3, "is_polar": false, "nearest_neighbours_Å": {"Fe–Fe": 2.28, "Y–Fe": 3.0, "Y–Zn": 3.15}, "neighbours": {"Y1": "4 Fe at 3.01 Å, 8 Y at 3.43 Å and 2 Zn at 3.65 Å", "Y2": "3 Fe (2 at 3.00 and 1 at 3.06 Å), 2 Zn at 3.15 Å and 4 Y (2 at 3.43, 1 at 3.52 and 1 at 3.69 Å)", "Fe": "1 Fe at 2.28 Å and 8 Y (4 at 3.00, 2 at 3.01 and 2 at 3.06 Å)", "Zn": "10 Y (8 at 3.15 and 2 at 3.65 Å)"}, "lowest_mixture_of_other_formulas": [{"formula": "Y2Zn", "space_group": "Pnma", "share_of_atoms": 0.375, "formation_energy_eV_per_atom": -0.273, "structure_is_from": "OQMD"}, {"formula": "Y6Fe23", "space_group": "Fm-3m", "share_of_atoms": 0.315, "formation_energy_eV_per_atom": -0.017, "structure_is_from": "the Materials Project"}, {"formula": "Y", "share_of_atoms": 0.31}], "energy_above_that_mixture_meV_per_atom": 91}, "notes_on_the_results": {"notes": ["In its magnetic order, a distortion strains the crystal by up to 1.0% and shifts atoms by up to 0.01 Å, which is averaged out in the structure that is given."]}, "run_times": {"relaxation_and_ground_state": ["The learned potential PET-OMat, first guess at the structure, which DFT may not use (16 atoms): 10 s on 4 vCPUs (AMD EPYC).", "r²SCAN single point, 2 runs (16 atoms): 16 s (147 k-points, light settings) and 21 s (32 k-points, spin-polarised) on 4 vCPUs (AMD EPYC).", "r²SCAN single point, 14 runs (spin-polarised): from 10 s (16 atoms, 128 k-points, light settings) to 1.8 min (32 atoms, 128 k-points) on 16 vCPUs, summing to 8.6 min.", "r²SCAN relaxation, 2 runs (spin-polarised): 62 s (16 atoms, 5×5×5 k-mesh, 9 steps) and 79 s (32 atoms, 48 k-points, 5 steps) on 16 vCPUs (AMD EPYC).", "r²SCAN single point with band energies (32 atoms, 128 k-points, bands at 76 k-points, spin-polarised): 2.2 min on 16 vCPUs (AMD EPYC).", "Together these used 3.6 vCPU-hours."]}}